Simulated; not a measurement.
{"formula": "TaCo2", "space_group": "Fd-3m", "property": "magnetocrystalline anisotropy and orbital moments", "method": {"name": "r²SCAN with spin–orbit coupling, by second variation with a local stand-in for r²SCAN's exchange–correlation kernel in the spins' response", "program": "dft", "known_error": "We haven't tested its orbital moments against measurements."}, "notes": ["Orbital moments are means over a site's atoms, within atomic spheres, in second variation, and positive where parallel to the atom's spin.", "The finest k-mesh has 512 points, with 55 empty bands and a smearing of 0.1 eV.", "The remaining notes are on the crystal's structure and ground state.", "A real form can lie above another if it is made at high pressure or temperature. DFT can also misrank two forms, as r²SCAN puts rutile above anatase, and hcp Co above bcc.", "r²SCAN puts the magnetic metals Cr, Fe and Co too low in energy beside many of their compounds, so one that has been made can seem unstable, most of all where that element is among its competing phases.", "r²SCAN can give a metal moments that are too large, or that the real one lacks, and can choose the wrong order."], "caution": "The crystal's structure or ground state is in some doubt; see the notes after the results.", "structure": {"origin_choice": 2, "cell": {"a": 6.754}, "sites": [["Ta", "8a", 0.125, 0.125, 0.125], ["Co", "16d", 0.5, 0.5, 0.5]], "relaxed_in": "r²SCAN", "starting_structure": "a measured one from the Crystallography Open Database"}, "values": {"anisotropy_constant_MJ_per_m3": null, "spin_magnetisation_T": 0.95, "orbital_moments_μB": {"spins along a": {"Ta": -0.03, "Co": 0.099}}}, "ground_state": {"method": "r²SCAN", "program": "dft", "energy_above_hull_meV_per_atom": 34, "magnetic_order": "ferromagnetic"}, "notes_on_the_results": {"notes": ["Spin–orbit coupling is added to the collinear state by second variation. In r²SCAN the spin moments within atomic spheres are Ta 0.23, Co 1.52 μB.", "The crystal and its order are cubic, so to second order in the coupling no direction is favoured. The fourth-order constant that is left isn't calculated. In a metal it is usually some hundredths of a MJ/m³, but can be much more where an atom has a large orbital moment.", "The remaining notes are on the crystal's structure and ground state.", "Another structure of this formula, one built by analogy in space group I4/mmm, lies 12 meV per atom below the crystal."]}, "run_times": {"this_property": ["r²SCAN single point with force-theorem magnetic anisotropy (6 atoms, 8×8×8 k-mesh, spin-polarised): 16 s on 4 vCPUs (AMD EPYC)."]}}